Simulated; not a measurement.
{"formula": "SbSBr", "space_group": "Pnma", "property": "the gap in a hybrid made for molecules, with unscreened exchange at long range", "method": {"name": "a long-range corrected hybrid, starting from the crystal as relaxed in r²SCAN+rVV10", "program": "dft", "settings": {"hybrid": "LC-wPBE"}, "run_in": "LC-ωPBE", "as_run": ["The DFT code calculated the crystal as relaxed in r²SCAN+rVV10, with no atom moved, in LC-ωPBE, which has no exact exchange at short range and 100% at long range, on PBE."], "in_general": "CAM-B3LYP (Yanai et al., 2004) and LC-ωPBE (Vydrov and Scuseria, 2006) lack a crystal's screening. Spin–orbit coupling and zero-point motion are left out. Allowing for those, in our tests CAM-B3LYP's gaps were 1 to 3 eV too wide in semiconductors and main-group oxides, and LC-ωPBE's 4 to 5, reaching 5 and 7 with partly filled d shells. CAM-B3LYP was within about 1 eV in alkali halides and alkaline-earth fluorides. The DFT code gives the levels and the moments. Our own scripts find the band edges, taking levels between the k-mesh's points from a like hybrid of shorter range."}, "notes": ["The DFT code calculated the crystal as relaxed in r²SCAN+rVV10, with no atom moved, in LC-ωPBE, which has no exact exchange at short range and 100% at long range, on PBE."], "structure": {"cell": {"a": 8.332, "b": 3.948, "c": 9.774}, "sites": [["Sb", "4c", 0.1199, 0.25, 0.1331], ["S", "4c", 0.339, 0.25, 0.4531], ["Br", "4c", 0.0129, 0.25, 0.6762]], "relaxed_in": "r²SCAN+rVV10", "starting_structure": "a measured one from the Crystallography Open Database"}, "values": {"band_gap_by_LC-ωPBE_in_eV": 6.81}, "notes_on_the_results": {"notes": ["Band gap (LC-ωPBE): 6.81 eV, indirect, from a point near k = (0, 0.22, 0) to a point near k = (0.21, 0, 0.37). The least direct gap is 7.02 eV, at a point near k = (0.21, 0, 0.37). r²SCAN+rVV10's own gap is 1.96 eV, and its least direct gap is 2.11 eV. Here k is in the reciprocal axes of the conventional cell."]}, "run_times": {"this_calculation": ["LC-ωPBE single point (12 atoms, 32 k-points): 44 s on 16 vCPUs (AMD EPYC).", "The DFT code, double-range-separated hybrid single point with band energies (12 atoms, 32 k-points, bands at 4 k-points): 59 s on 16 vCPUs (AMD EPYC).", "Together these used 27 vCPU-minutes."]}}